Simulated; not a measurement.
{"formula": "ScIrCuSn", "space_group": "F-43m", "property": "optical response and colour of a metal", "method": {"name": "r²SCAN", "program": "dft", "known_error": "In our tests on 21 metals, its reflectance near 633 nm missed the measured one by 4 percentage points in the median, but by 19 to 28 in copper, TiN and AuAl₂, and in an earlier test by 38 in VN."}, "notes": ["The spectrum is that of independent particles, without local fields or spin–orbit coupling. The free electrons' damping isn't calculated, but taken as 0.1 eV. The transitions between bands are smeared by 0.1 eV, and their lifetimes, which would smooth peaks and dips, are left out.", "A reflectance is a flat surface's at normal incidence, and the colour is that of its mirror reflection in daylight. They and ε are means over polarisations. The film is free-standing and has that mean ε, and the sunlight is AM1.5G. The sphere is far smaller than the wavelength, and a value for a range is a mean over photon energy. The dip is the lowest clear local minimum from 390 to 750 nm, and its place is only rough.", "r²SCAN puts the filled d bands of Cu too high, so any transitions from them begin too low, in a true metal by some tenths of an eV.", "The lowest plasmon is taken as the first energy at which ε₁ rises through zero with an ε₂ under 2, or under 5 if that zero is sharp. The strongest peak of energy loss can lie far higher."], "structure": {"cell": {"a": 6.418}, "sites": [["Sc", "4a", 0, 0, 0], ["Ir", "4c", 0.25, 0.25, 0.25], ["Cu", "4d", 0.75, 0.75, 0.75], ["Sn", "4b", 0.5, 0.5, 0.5]], "relaxed_in": "r²SCAN", "starting_structure": "a calculated one from the Open Quantum Materials Database"}, "values": {"unscreened_plasma_energy_of_free_electrons_eV": 4.84, "lowest_plasmon_eV": 1.2, "interband_onset_eV": null, "width_of_clear_window_above_plasmon_eV": 0.0, "reflectance_percent": {"450 nm": 46, "550 nm": 44, "633 nm": 45, "650 nm": 49}, "permittivity_at_633_nm": {"ε1": 2.8, "ε2": 14}, "dip_in_reflectance": {"wavelength_nm": 390, "reflectance_percent": 38}, "interband_ε2": {"0.5 eV": 57, "0.75 eV": 11, "1 eV": 3.9, "1.25 eV": 2.7, "1.5 eV": 16, "2 eV": 14, "3 eV": 14, "5 eV": 14}, "colour_CIELAB": {"L*": 72, "a*": 4, "b*": -1, "C*": 4}, "sunlight_absorbed_by_an_opaque_piece_percent": 48, "daylight_through_a_10_nm_film_percent": 31, "absorption_of_a_small_sphere_in_water_um2_per_um3": {"400 to 700 nm": 14, "700 to 1350 nm": 7.7}, "mean_interband_ε2_from_800_to_2500_nm": 12}, "ground_state": {"method": "r²SCAN", "program": "dft", "energy_above_hull_meV_per_atom": 110, "magnetic_order": "none"}, "notes_on_the_results": {"notes": ["With the transitions between bands, the lowest plasmon lies at 1.20 eV, where the mean ε₁ rises through zero and ε₂, with the free electrons' part, is 4.3. With such a loss a zero counts only if its width is under a fifth of its energy, and this one's width is 0.14 eV, which depends on the assumed damping.", "Up to 8 eV, the mean ε₂ of the transitions between bands has local peaks of 26 at 1.7 eV, 16 at 2.8 eV and 17 at 4.8 eV. It is already over 1 at 0.3 eV, the lowest energy that is looked at, so no onset is given. It is over 1 at the plasmon, so no clear window, in which it would stay under 1, opens there.", "Between 0.5 and 5 eV, a small sphere of it in water absorbs with its most prominent peak at 1.15 eV, where its cross-section for each volume is 25 μm² per μm³ and ε is −3.1 + 4.8i. By 5 eV that cross-section has risen further, to 37. The sphere's plasmon needs ε₁ near −3.5 and a small ε₂."]}, "run_times": {"this_property": ["r²SCAN single point with independent-particle optics (4 atoms, 1,024 k-points, 62 bands, k·p interpolation between the k-points): 22 s on 4 vCPUs (AMD EPYC)."]}}